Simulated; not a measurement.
{"formula": "HgS", "space_group": "F-43m", "property": "point defect", "of": {"defect": "S on Hg's site"}, "method": {"name": "HSE06 supercell at one k-point, with the atoms held where r²SCAN+rVV10 left them after a search in PBEsol, and corrected for its size", "program": "VASP 6.6.1, with our DFT code for the band gap and the permittivities, our DFT code for the step to the valence-band top, and pydefect 0.10.1 for the correction", "known_error": "This sort of defect wasn't checked systematically, but donors' levels deeper than 0.1 eV were 0.3 eV from measured ones on average, and anion vacancies' 0.5 eV; those tests had no host whose gap r²SCAN closes. Any check of this hybrid's levels against measurement, here or in the notes, used r²SCAN's step from the supercell's highest filled level to the valence-band top. None was repeated with the hybrid's own step, which is used here. That step is calculated in our DFT code, and is taken to be the same in VASP."}, "notes": ["The remaining notes are on the crystal's structure and ground state.", "A real form can lie above another if it is made at high pressure or temperature. DFT can also misrank two forms, as r²SCAN puts rutile above anatase, and hcp Co above bcc."], "caution": "Some of these results are doubtful; see the notes after them.", "structure": {"cell": {"a": 5.895}, "sites": [["Hg", "4a", 0, 0, 0], ["S", "4c", 0.25, 0.25, 0.25]], "relaxed_in": "r²SCAN+rVV10", "starting_structure": "a measured one from the Crystallography Open Database"}, "values": {"host_band_gap_eV": 0.39, "stable_charges": [2, 1, 0], "further_charges_may_be_stable": true, "transition_levels": [{"charges": "+2/+1", "above_valence_band_eV": 0.22, "below_conduction_band_eV": 0.18}, {"charges": "+1/0", "above_valence_band_eV": 0.39, "below_conduction_band_eV": 0.0}]}, "ground_state": {"method": "r²SCAN+rVV10", "program": "our DFT code", "energy_above_hull_meV_per_atom": 42, "magnetic_order": "none"}, "notes_on_the_results": {"notes": ["Charges from +4 to 0 were calculated, in a supercell of 54 atoms whose images lie 12.5 Å apart. There, at one mean-value k-point, away from Γ, VASP relaxed 16 defect structures with PBEsol, and then, with r²SCAN+rVV10, the best at each charge that the defect held. A relaxation stops, often at its first step in the second functional, once it is predicted to gain under 4 meV more in the first or 8 meV in the second, and that gain is counted. One that runs out of steps may have up to 50 meV left. The size correction (after Kumagai and Oba) uses a static permittivity of 18.9, from our DFT code's perturbation theory with r²SCAN. That functional gives this crystal next to no gap, so the permittivity is a rough one, from a coarse k-mesh that avoids the points of high symmetry, and with the response to a field in HSE06.", "VASP then ran HSE06 on three of the defect's structures and on the perfect cell, with the atoms held. Those are the states that were stable in r²SCAN or might become so, and the hybrid hasn't tested any other charge. The valence-band top is the perfect cell's highest level, moved by HSE06's own step from its k-point to the true top, and the gap of 0.4 eV is HSE06's by our DFT code. Spin–orbit coupling is left out, and may narrow that gap by up to a few tenths of an eV. The step from the perfect cell's highest filled level to the valence-band top is 0.14 eV, by two HSE06 runs in our DFT code on r²SCAN+rVV10's structures: the perfect supercell at its one k-point, and the crystal's own cell on a k-mesh. Having only one k-point shifts that level, usually downwards through the exact exchange, and counting the step from it cancels that error.", "As the Fermi level rises through the gap, the defect's charge goes from +2 to +1, then 0. (+2/+1) lies 0.22 eV above the valence-band top and 0.18 eV below the conduction-band bottom. (+1/0) lies 0.39 eV above the valence-band top and 0.00 eV below the conduction-band bottom. No negative state was found to be stable in the gap.", "Counting from the valence-band top, the study from r²SCAN+rVV10's energies, in the same gap, has (+2/+1) at 0.14 eV; (+1/0) at 0.29 eV.", "At a charge of +2, it has 2 S at 1.95 to 2.05 Å, where Hg had 4 S at 2.55 Å (of which 2 S are now 2.81 Å away), and lies 0.4 Å off the site. At a charge of +1, with one unpaired electron and 46% of the atoms' spin on one S, it has 2 S at 1.98 to 2.09 Å, where Hg had 4 S at 2.55 Å (of which 2 S are now 2.90 to 3.07 Å away), and lies 1.0 Å off the site, and one S atom has moved 0.8 Å towards the defect's site. At a charge of 0, it has 2 S at 2.04 to 2.15 Å, where Hg had 4 S at 2.55 Å (of which 2 S are now 2.80 to 3.30 Å away), and lies 1.3 Å off the site, and one S atom has moved 1.1 Å towards the defect's site.", "No run was made at a negative charge, since the search stops where PBEsol shows no level of the defect's own for more electrons, so such a state isn't ruled out. That near the valence-band top, and at so high a charge, (+2/+1) may not lie in the gap at all, given the error of the correction for the cell's size. Not every starting structure settled in the search for a distortion that traps an electron at a charge of +2, so a lower state at a charge of +1 may have been missed.", "Places off the site weren't searched at a charge of +4, and so small an ion may lie lower at one. Only the nearest neighbours are listed, so longer bonds may be left out.", "The charge +1 is stable by only 0.09 eV, which is within this method's error, so it may not be stable at all.", "The remaining notes are on the crystal's structure and ground state.", "The crystal lies 42 meV per atom above another structure of this formula, a measured one (COD 9012082) in space group P3_221.", "The ground state's bands, in r²SCAN+rVV10, touch or overlap only slightly, and that functional can close a real gap."]}, "run_times": {"this_property": ["Our DFT code, r²SCAN single point, 2 runs (2 atoms): 3 s (6×6×6 k-mesh) and 6 s (16×16×16 k-mesh) on 4 vCPUs (AMD EPYC).", "Our DFT code, r²SCAN single point with band energies, 4 runs (2 atoms): from 3 s (1,024 k-points, bands at 2 k-points) to 8 s (1,024 k-points, bands at 413 k-points) on 4 vCPUs (AMD EPYC), summing to 21 s.", "Our DFT code, HSE06 single point (2 atoms, 7×7×7 k-mesh): 6 s on 16 vCPUs (AMD EPYC).", "Our DFT code, HSE06 single point with band energies, 2 runs (2 atoms, 7×7×7 k-mesh, bands at 2 k-points): 10 to 11 s each on 16 vCPUs (AMD EPYC).", "Our DFT code, r²SCAN DFPT permittivity and Born charges with their ground state, stopped by an error (2 atoms, 6×6×6 k-mesh): 4 s on 16 vCPUs (AMD EPYC).", "Our DFT code, HSE06 DFPT permittivity and Born charges with their ground state (2 atoms, 6×6×6 k-mesh): 3.8 min on 16 vCPUs (AMD EPYC).", "Our DFT code, r²SCAN DFPT Γ-point phonons with their ground state (2 atoms, 6×6×6 k-mesh): 19 s on 4 vCPUs (AMD EPYC).", "pydefect, finite-size charge corrections, 22 runs: 2 to 3 s each on 4 vCPUs, summing to 56 s.", "Our DFT code, HSE06 single point of the perfect supercell for the step to the valence-band top (54 atoms, 1 k-point): 1.9 min on 16 vCPUs (Intel Xeon).", "Our DFT code, HSE06 single point with band edges for the step to the valence-band top (2 atoms, 576 k-points): 46 s on 16 vCPUs (Intel Xeon).", "Its runs, timed or not, include those on the perfect crystal, and the semilocal search for the defect's structures."]}}